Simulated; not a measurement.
{"formula": "Tl5US5", "space_group": "C2/m", "property": "refractive index and optical absorption", "method": {"name": "r²SCAN+rVV10 by independent particles, moved to HSE06's gap, without excitons, local fields, phonons or spin–orbit coupling", "program": "dft", "known_error": "We have no test on magnets, and in our tests on 54 other crystals with direct gaps over 1.2 eV, it missed the refractive index measured below the gap by 3% on average."}, "notes": ["In a magnet one shift for all transitions is crude, and those within an ion's own shell, which colour many such crystals, are missing. With Tl and uranium, spin–orbit coupling could lower the edge by anything from almost nothing to about 1.2 eV, and no value from this spectrum is corrected for that. If p, d or f levels of Tl and uranium form a band edge, spin–orbit coupling mixes them, which can brighten a weak or forbidden transition, though not one that parity forbids. r²SCAN+rVV10 misplaces the f levels of uranium, so the transitions from or to them are unreliable.", "Spin–orbit coupling, which is left out, splits a partly filled f shell, and may change the gap and this spectrum markedly.", "The onsets share the error of HSE06's gap. We have no test on such magnets, and in our tests on four magnetic dioxides of actinides HSE06 missed the measured gap by 0.3 eV on average.", "The remaining notes are on the crystal's structure and ground state.", "A partly filled 5f shell has several states in r²SCAN, and a calculation can end in one that is up to 0.1 eV per atom above the lowest, with another gap and another ranking of the magnetic orders.", "The ground state's moments on uranium are the spins alone, without the orbital moments that spin–orbit coupling brings. The real moments on uranium, and their order, may be quite different, or they may vanish.", "r²SCAN puts the filled 5f levels of uranium too high and the empty ones too low, so the real gap may be much wider than r²SCAN's.", "With spin–orbit coupling a gap in r²SCAN+rVV10 is usually too narrow, so it needn't be nearer the real one than the gap without.", "r²SCAN+rVV10 can choose the wrong magnetic order, or give one to a crystal that really has none."], "caution": "Some of these results are doubtful; see the notes after them.", "values": {"refractive_index_at_long_wavelengths": 2.83, "electronic_permittivity": 8.01, "refractive_index_at_589_nm": 3.24, "refractive_index_at_589_nm_by_polarisation": {"at 20° from a": 3.16, "nearly perpendicular to the ac plane": 3.17, "at 44° from c": 3.37}, "birefringence_at_long_wavelengths": 0.15, "birefringence_at_589_nm": 0.215, "abbe_number": null, "onset_of_direct_absorption_at_1_per_μm_eV": 2.29, "onset_above_band_gap_eV": 0.3, "onset_of_direct_absorption_at_10_per_μm_eV": 2.6, "direct_absorption_at_589_nm_per_μm": 0.0063, "efficiency_of_an_ideal_solar_cell_0.5_μm_thick_by_direct_absorption_percent": 14.2}, "structure": {"cell": {"a": 13.649, "b": 5.704, "c": 8.885, "beta": 114.55}, "sites": [["Tl", "2a", 0, 0, 0], ["Tl", "4i", 0.2932, 0, 0.1955], ["Tl", "4i", 0.3581, 0, 0.7095], ["U", "2c", 0, 0, 0.5], ["S", "2d", 0, 0.5, 0.5], ["S", "4i", 0.1353, 0, 0.8013], ["S", "4i", 0.1579, 0, 0.4095]], "relaxed_in": "r²SCAN+rVV10", "starting_structure": "a calculated one from the Alexandria database"}, "ground_state": {"method": "r²SCAN+rVV10", "program": "dft", "energy_above_hull_meV_per_atom": 52, "magnetic_order": "antiferromagnetic"}, "notes_on_the_results": {"notes": ["Every transition is moved up by 0.84 eV, which makes the least direct gap 2.10 eV, as in HSE06. The band gap in HSE06 is 1.99 eV, and without phonons nothing is absorbed between the two.", "The transition across r²SCAN+rVV10's least direct gap is forbidden or nearly so: its Kane energy 2|p|²/m is under 0.01 eV. The first transition at that point whose mean Kane energy is 1 eV or more lies 1.55 eV higher.", "The polarisations' onsets lie close together: their spread, from where one reaches 1 per μm to where all do, is 0.04 eV.", "Up to 9 eV, the mean ε₂, smoothed by 0.1 eV, has peaks of 9.8 at 3.8 eV and 13 at 5.2 eV.", "Light of 589 nm lies above the direct gap, so the index there is the real part of a complex one, which we haven't tested and which can change fast with the wavelength. The mean index rises by 0.4536 from 656 to 486 nm, for an Abbe number of 4.9, which doesn't count, since the crystal absorbs at or near those wavelengths.", "Sunlight (AM1.5G) offers 14.9 mA/cm² above the band gap of 1.99 eV, of which a film 500 nm thick on a mirror, with no reflection at its front, absorbs 9.2 by direct transitions. With only the radiative loss of a perfect absorber with that gap, a film's efficiency would be 14.2%."]}, "run_times": {"this_property": ["HSE06 single point with band energies, 2 runs (22 atoms, 12 k-points, bands at 6 k-points, spin-polarised): 9.5 to 10 min each on 32 vCPUs (Intel Xeon).", "PBEsol+U single point, 2 runs (22 atoms, 8 k-points, spin-polarised): 31 to 67 s each on 4 vCPUs (Intel Xeon).", "PBEsol+U search for the lowest filling of the orbitals (22 atoms, 8 k-points, spin-polarised, light settings): 44 s on 4 vCPUs (Intel Xeon).", "r²SCAN+rVV10 single point with independent-particle optics, 2 runs (22 atoms, 72 k-points, spin-polarised): 3.0 min (1 k-point for the optics, 59 empty bands) and 84 min (135 empty bands, k·p interpolation between the k-points) on 16 vCPUs (Intel Xeon).", "Together these used 34 vCPU-hours."]}}